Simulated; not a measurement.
{"formula": "HoAl3(BO3)4", "space_group": "R32", "property": "surface energy and band edges", "of": {"face": "(1 0 -1 1)", "terminations": ["O, with O at 0.69 Å and B at 0.88 Å beneath it as cut", "O, with O at 0.11 Å and Al at 0.50 Å beneath it as cut"]}, "method": {"name": "r²SCAN on a slab, with HSE06 for the band edges that are marked so", "program": "our DFT code", "known_error": "In our tests on ten faces, ionisation energies were on average 0.4 eV off in HSE06 and 0.8 in r²SCAN, and up to 1.1 and 1.7 too low (MgO), and seven faces' affinities 0.3 and 0.4 eV off on average, and up to 0.9 and 1.2; the surface energy is untested."}, "notes": ["The band edges are the crystal's own, and leave out the face's states in the gap, which either side may hold.", "The cut breaks 9.0 Al–O (1.86 to 1.93 Å) and 3.0 Ho–O (2.31 Å) bonds per nm², for the two new faces together.", "The slab's two sides differ, so its energy and stress are their means, and any pair of numbers is in the order of the terminations.", "The band edges leave out the 4f levels of Ho, which may really lie in the gap and set the ionisation energy or the affinity.", "The slab is bare and stoichiometric. A learned potential (PET-OMat) chose its cut and starting positions, from which r²SCAN relaxed it, with its middle held. A reconstruction may have been missed.", "The remaining notes are on the crystal's structure and ground state.", "Ho is calculated as trivalent, with its 4f electrons held in the core, so their moment and levels are left out. Its PAW file is pslibrary's, regenerated with an added f projector that was set by agreement with VASP.", "The gap in r²SCAN is usually too narrow, but the 4f levels that are left out, above all Pr's and Tb's, can really lie inside a wide gap, and make the real one narrower still."], "caution": "Some of these results are doubtful; see the notes after them.", "structure": {"cell": {"a": 9.276, "c": 7.208}, "sites": [["Ho", "3a", 0, 0, 0], ["Al", "9d", 0.5556, 0, 0], ["B", "3b", 0, 0, 0.5], ["B", "9e", 0.4433, 0, 0.5], ["O", "9e", 0.5916, 0, 0.5], ["O", "9e", 0.8512, 0, 0.5], ["O", "18f", 0.033, 0.2164, 0.1872]], "relaxed_in": "r²SCAN", "starting_structure": "a measured one from the Crystallography Open Database", "slab": {"atoms": 60, "thickness_A": 16.1, "surface_cell": {"a": 5.87, "b": 5.87, "gamma": 104.4}}}, "values": {"mean_surface_energy_J_per_m2": 1.03, "ionisation_energy_eV": [7.83, 8.06], "electron_affinity_eV": [1.52, 1.76], "ionisation_energy_hse06_eV": [8.7, 8.95], "electron_affinity_hse06_eV": [1.17, 1.42], "filled_surface_states_above_valence_top_eV": 1.07, "empty_surface_states_below_conduction_bottom_eV": 0.21, "mean_tensile_surface_stress_averaged_over_directions_N_per_m": 3.1, "outer_atoms_move_out_from_slab_middle_A": [{"O": -0.02}, {"O": -0.07}]}, "ground_state": {"method": "r²SCAN", "program": "our DFT code", "energy_above_hull_meV_per_atom": 0, "magnetic_order_without_4f_moments": "none"}, "notes_on_the_results": {"notes": ["The gap is wider than any in our tests, so the band edges may be off by more than in those."]}, "run_times": {"this_property": ["The learned potential PET-OMat, first guess at the structure, which DFT may not use (20 atoms): 14 s on 4 vCPUs (AMD EPYC).", "The learned potential PET-OMat, screening and relaxations of candidate slabs, 4 runs: from 1.9 min (at most 128 atoms, 1 face) to 9.0 min (at most 128 atoms, 12 faces) on 16 vCPUs, summing to 23 min.", "Our DFT code, r²SCAN single point, 16 runs (cell with vacuum): from 10 s (40 atoms, 9 k-points) to 96 s (160 atoms, 8 k-points) on 16 vCPUs (AMD EPYC), summing to 11 min.", "Our DFT code, r²SCAN single point, 3 runs (20 atoms): from 10 s (80 k-points) to 17 s (96 k-points) on 4 vCPUs (AMD EPYC), summing to 43 s.", "Our DFT code, r²SCAN relaxation in a fixed cell, 8 runs (cell with vacuum): from 18 s (40 atoms, 9 k-points, 6 steps) to 1.9 min (160 atoms, 6 k-points, 7 steps) on 16 vCPUs (AMD EPYC), summing to 7.0 min.", "Our DFT code, r²SCAN single point with band energies, 4 runs (cell with vacuum): from 58 s (60 atoms, 16 k-points, bands at 38 k-points) to 3.5 min (160 atoms, 8 k-points, bands at 22 k-points) on 16 vCPUs (AMD EPYC), summing to 9.9 min.", "Our DFT code, r²SCAN single point with band energies, 2 runs (20 atoms, bands at 1 k-point): 6 s (28 k-points) and 7 s (54 k-points) on 4 vCPUs (AMD EPYC).", "Our DFT code, HSE06 single point with band energies (20 atoms, 28 k-points, bands at 4 k-points): 51 s on 16 vCPUs (AMD EPYC).", "Our DFT code, HSE06 single point, 4 runs (cell with vacuum): from 6.3 min (40 atoms, 9 k-points) to 21 min (80 atoms, 6 k-points) on 16 vCPUs (AMD EPYC), summing to 62 min.", "Together these used 30 vCPU-hours.", "These runs were for 4 cuts of its faces together."]}}